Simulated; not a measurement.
{"formula": "CuO", "space_group": "P4_2/mmc", "property": "relaxed structure and ground state", "method": {"name": "vdW-DF2", "program": "VASP 6.6.1", "in_general": "The crystal is relaxed with density functional theory in VASP, a plane-wave PAW code, using vdW-DF2, a nonlocal van der Waals functional, with spin. DFT starts from a learned potential's guess (PET-MAD or PET-OMat) where that lies near the starting structure, and from the starting structure too where the guess goes far. A few collinear magnetic orders are tried wherever a moment survives, and the relaxation keeps the starting symmetry unless such an order lowers it. All this is at 0 K, for perfectly ordered crystals, without zero-point energy, spin–orbit coupling or a Hubbard U. VASP gives the energies, forces and stresses, and our own optimiser moves the atoms and the cell, with the stress corrected for the finite cutoff."}, "structure": {"cell": {"a": 3.018, "c": 5.266}, "sites": [["Cu", "2c", 0, 0.5, 0], ["O", "2e", 0, 0, 0.25]], "relaxed_in": "vdW-DF2", "starting_structure": "a measured one from the Crystallography Open Database", "before_relaxation": {"space_group": "C2/c", "cell": {"a": 4.684, "b": 3.423, "c": 5.129, "beta": 99.54}, "sites": [["Cu", "4c", 0.25, 0.25, 0], ["O", "4e", 0, 0.0816, 0.25]]}}, "values": {"volume_Å3_per_atom": 11.99, "density_g_per_cm3": 5.51, "formation_energy_eV_per_atom": -0.846, "band_gap_eV": 0.0, "magnetic_order": "none"}, "measured": ["The calculation began from the structure of COD 7212242 (Volanti et al., CrystEngComm, 2010, doi:10.1039/b922978g)."], "notes_on_the_results": {"notes": ["Relaxed CuO: space group P4_2/mmc, 4 atoms in the primitive cell, 11.99 Å³ per atom, 5.51 g/cm³", "The crystal began in space group C2/c with 4 atoms in the primitive cell, and ended within 0.03 Å of this higher symmetry.", "Neighbours: Cu has 4 O at 2.00 Å [CuO₄ square, angles 82 to 98°]. O has 4 Cu at 2.00 Å. The shortest Cu–Cu distance is 3.02 Å.", "DFT ends in this structure both from the starting structure and from a learned potential's guess.", "Formation energy: −0.846 eV per atom, from fcc Cu (space group Fm-3m) and O₂ molecules.", "Magnetism: no moments.", "No state is clearly lower than this one, of those found from seven collinear starts. On the structure relaxed from parallel spins, rougher runs with fewer k-points give the states these energies in meV per Cu, by the share of other Cu–Cu pairs that are opposed: all at 3.02 Å (0.2 μB on Cu), −4.2; no moments, 0. With each relaxed and with the full k-points, the lowest of them lies 0.3 meV per Cu below this state, which is too little to count.", "Band gap (vdW-DF2): none, so it is a metal. The density of states at the Fermi level, averaged over about 0.1 eV, is 0.57 per eV per atom."]}, "run_times": {"this_calculation": ["VASP, vdW-DF2 single point, 10 runs (light settings): from 20 s (4 atoms, 100 k-points, spin-polarised) to 4.5 min (8 atoms, 150 k-points, spin-polarised) on 16 vCPUs, summing to 12 min.", "The learned potential PET-OMat, finite-difference Hessian to precondition DFT's relaxation, 7 runs: from 8 s to 11 s (both of those: 4 atoms) on 4 vCPUs (AMD EPYC), summing to 67 s.", "VASP, vdW-DF2 relaxation, 7 runs: from 43 s (4 atoms, 144 k-points, 3 steps) to 20 min (8 atoms, 1,125 k-points, spin-polarised, 3 steps) on 16 vCPUs, summing to 46 min.", "VASP, vdW-DF2 single point with band energies (4 atoms, 980 k-points, bands at 573 k-points): 46 s on 16 vCPUs (AMD EPYC).", "Together these used 16 vCPU-hours."]}}